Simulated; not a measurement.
{"formula": "BaCaO2", "space_group": "Pnma", "property": "point defect", "of": {"defect": "K on Ba's site"}, "method": {"name": "HSE06 supercell at one k-point, with the atoms held where r²SCAN left them after a search in PBEsol, and corrected for its size", "program": "VASP 6.6.1, with our DFT code for the band gap and the permittivities, and pydefect 0.10.1 for the correction", "known_error": "Only two deep acceptors' levels were checked, which were 0.06 and 0.13 eV deeper than measured; it binds localised holes less deeply than our study in r²SCAN, by up to 2 eV in the widest gaps."}, "notes": ["Charges from +1 to −1 were calculated, in a supercell of 64 atoms whose images lie 9.7 Å apart. There, at one mean-value k-point, away from Γ, VASP relaxed ten defect structures with PBEsol, and then, with r²SCAN, the best at each charge that the defect held. A relaxation stops, often at its first step in the second functional, once it is predicted to gain under 4 meV more in the first or 8 meV in the second, and that gain is counted. One that runs out of steps may have up to 50 meV left. The size correction (after Kumagai and Oba) uses a static permittivity of 15.0 to 18.8 by axis.", "This K has no valence electron left to give once the defect's charge is −1, so at +1 the further holes are on the host's atoms. Only the nearest neighbours are listed, so longer bonds may be left out.", "The remaining notes are on the crystal's structure and ground state.", "The gap in r²SCAN is typically 20 to 30% too narrow, by our tests."], "caution": "Some of these results are doubtful; see the notes after them.", "structure": {"cell": {"a": 6.256, "b": 3.713, "c": 12.127}, "sites": [["Ba", "4c", 0.0896, 0.25, 0.1421], ["Ca", "4c", 0.413, 0.25, 0.8926], ["O", "4c", 0.1561, 0.25, 0.752], ["O", "4c", 0.2158, 0.25, 0.4817]], "relaxed_in": "r²SCAN", "starting_structure": "a calculated one from the Materials Project"}, "values": {"host_band_gap_eV": 4.27, "stable_charges": null, "transition_levels": [{"charges": "+1/0", "above_valence_band_eV": null, "below_conduction_band_eV": null}, {"charges": "0/-1", "above_valence_band_eV": null, "below_conduction_band_eV": null}]}, "ground_state": {"method": "r²SCAN", "program": "our DFT code", "energy_above_hull_meV_per_atom": 59, "magnetic_order": "none"}, "notes_on_the_results": {"notes": ["VASP then ran HSE06 on three of the defect's structures and on the perfect cell, with the atoms held. Those are the states that were stable in r²SCAN or might become so, and the hybrid hasn't tested any other charge. The valence-band top is the perfect cell's highest level, moved by r²SCAN's step from its k-point to the true top, and the gap of 4.3 eV is HSE06's by our DFT code.", "As the Fermi level rises through the gap, the defect's charge seems to go from +1 to 0, then −1. (+1/0) isn't settled: at a charge of 0, the study in r²SCAN, with self-interaction taken out, traps its hole, and the hybrid binds it less than that study does, and by under 0.6 eV if at all, on a structure from that study. The charge of +1 may not be stable at all, since the state at a charge of 0 may lie lower. (0/−1) isn't settled: at a charge of 0, the study in r²SCAN, with self-interaction taken out, traps its hole, and the hybrid binds it less than that study does, and by under 0.6 eV if at all, on a structure from that study. Whatever that state's energy, the charges +1 and −1 cross 0.43 eV above the valence-band top and 3.84 eV below the conduction-band bottom, so the acceptor level is at least that deep.", "Counting from the valence-band top, the study from r²SCAN's energies, in the same gap, has (0/−1) at 0.77 eV. That study's energy at a charge of 0 isn't plain r²SCAN's, whose self-interaction tends to spread a carrier. The trapped hole's energy is taken from its orbital, as calculated in the same structure without that carrier.", "At a charge of −1, it has 7 O at 2.84 to 3.00 Å, where Ba had 7 O at 2.73 to 2.95 Å. At a charge of +1, it has 7 O at 2.52 to 3.05 Å, where Ba had 7 O at 2.73 to 2.95 Å, and lies 0.3 Å off the site, and one O atom has moved 1.1 Å off its site, and two O have formed a bond of 1.55 Å.", "At a charge of +1, HSE06 leaves a force of 0.9 eV/Å, net of any in the perfect cell, on an atom, so that state might gain up to some tenths of an eV by relaxing. With self-interaction taken out, the study in r²SCAN traps a hole 0.77 eV from the valence-band top, at a charge of 0. Methods can differ by half an eV or more on such a carrier, even on one structure.", "These further numbers aren't settled. A state at a charge of 0 isn't counted, since a carrier is bound less than in r²SCAN with its self-interaction taken out. If it is counted, then by HSE06's own states, at +1, 0 and −1, (+1/0) lies 0.41 eV above the valence-band top, and (0/−1) lies 0.44 eV above the valence-band top.", "No starting structure put a second hole into the first one's distortion, so a state with two may lie lower than any here, which would deepen its level or add one.", "HSE06 often makes so wide a gap too narrow, by a few tenths of an eV or, in the widest, by over 2 eV, so levels may lie further from one edge or both than is given, and one just inside the true gap may be missed."]}, "run_times": {"this_property": ["Our DFT code, r²SCAN single point (16 atoms, 30 k-points): 11 s on 4 vCPUs (AMD EPYC).", "Our DFT code, HSE06 single point with band energies (16 atoms, 30 k-points, bands at 1 k-point): 40 s on 16 vCPUs (AMD EPYC).", "Our DFT code, r²SCAN single point with band energies (16 atoms, 64 k-points, bands at 4 k-points): 14 s on 4 vCPUs (AMD EPYC).", "Our DFT code, r²SCAN DFPT Γ-point phonons, permittivity and Born charges with their ground state (16 atoms, 30 k-points, further k-points of its own for the field's response): 34 s on 16 vCPUs (AMD EPYC).", "pydefect, finite-size charge corrections, 19 runs: 2 to 4 s each on 4 vCPUs (AMD EPYC), summing to 48 s.", "Its runs, timed or not, include those on the perfect crystal, and the semilocal search for the defect's structures."]}}